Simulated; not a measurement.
{"formula": "Mn2FeSnO6", "space_group": "P1", "property": "refractive index and optical absorption", "method": {"name": "r²SCAN+U by independent particles, moved to HSE06's gap, without excitons, local fields, phonons or spin–orbit coupling", "program": "dft", "known_error": "We have no test on magnets, and in our tests on 54 other crystals with direct gaps over 1.2 eV, it missed the refractive index measured below the gap by 3% on average."}, "notes": ["HSE06 can hold up moments and open a false gap in a compound that is really a metal, as many with one d electron or a mixed valence are.", "The onsets share the error of HSE06's gap. In our tests on 44 magnetic insulators of 3d metals, HSE06 missed the measured gap, mostly an edge of absorption, by 0.7 eV on average, and was usually too wide.", "Coordinates of k are in the reciprocal axes of the conventional cell.", "The remaining notes are on the crystal's structure and ground state.", "In our tests on oxides, the gap in r²SCAN with a U missed measured ones by 0.5 eV on average, and was about as often too wide as too narrow.", "r²SCAN+U can choose the wrong magnetic order, or give one to a crystal that really has none."], "caution": "Some of these results are doubtful; see the notes after them.", "structure": {"cell": {"a": 5.2, "b": 5.17, "c": 5.504, "alpha": 89.78, "beta": 117.76, "gamma": 118.32}, "sites": [["Mn", "1a", 0, 0, 0], ["Mn", "1a", -0.017, 0.4958, 0.4709], ["Fe", "1a", 0.5619, 0.7878, 0.3562], ["Sn", "1a", 0.569, 0.2875, 0.8526], ["O", "1a", 0.0875, 0.41, 0.1849], ["O", "1a", 0.0888, 0.2127, 0.6635], ["O", "1a", 0.4743, 0.0664, 0.1502], ["O", "1a", 0.4886, 0.9038, 0.6608], ["O", "1a", 0.7816, 0.5822, 0.6595], ["O", "1a", 0.7654, 0.6746, 0.1784]], "relaxed_in": "r²SCAN+U (U = 1.7 eV on Mn and 2.5 eV on Fe)", "starting_structure": "a calculated one from the Alexandria database"}, "values": {"refractive_index_at_long_wavelengths": 2.36, "electronic_permittivity": 5.58, "refractive_index_at_589_nm": 2.55, "refractive_index_at_589_nm_by_polarisation": {"at 47° from b": 2.38, "at 28° from c": 2.62, "at 17° from a": 2.66}, "birefringence_at_long_wavelengths": 0.323, "birefringence_at_589_nm": 0.273, "abbe_number": null, "onset_of_direct_absorption_at_1_per_μm_eV": 1.89, "onset_above_band_gap_eV": 0.15, "onset_of_direct_absorption_at_10_per_μm_eV": 1.95, "direct_absorption_at_589_nm_per_μm": 18, "efficiency_of_an_ideal_solar_cell_0.5_μm_thick_by_direct_absorption_percent": 22.7}, "ground_state": {"method": "r²SCAN+U", "program": "dft", "energy_above_hull_meV_per_atom": 73, "magnetic_order": "ferrimagnetic"}, "notes_on_the_results": {"notes": ["Every transition is moved up by 1.08 eV, which makes the least direct gap 1.89 eV, as in HSE06. The band gap in HSE06 is 1.73 eV, and without phonons nothing is absorbed between the two.", "The transition across r²SCAN+U's least direct gap, at a point near k = (−0.28, 0.43, 0.13), is weak: its Kane energy 2|p|²/m is 0.10 eV, as a mean over polarisations. No transition at that point up to 3.0 eV higher has a mean Kane energy of 1 eV. But absorption is strong just above that gap, so the transition across the least direct gap doesn't describe the edge.", "The polarisations' onsets lie close together: their spread, from where one reaches 1 per μm to where all do, is 0.04 eV.", "Up to 9 eV, the mean ε₂, smoothed by 0.1 eV, has 6 peaks, of which the lowest in energy and the most prominent are 4.0 at 2.1 eV, 3.5 at 2.5 eV, 3.8 at 5.9 eV and 4.0 at 7.5 eV.", "Light of 589 nm lies above the direct gap, so the index there is the real part of a complex one, which we haven't tested and which can change fast with the wavelength. The mean index doesn't rise from 656 nm to 486, where it is 3.16 and 2.28, so it has no Abbe number.", "Sunlight (AM1.5G) offers 21.6 mA/cm² above the band gap of 1.73 eV, of which a film 500 nm thick on a mirror, with no reflection at its front, absorbs 17.3 by direct transitions. With only the radiative loss of a perfect absorber with that gap, a film's efficiency would be 22.7%. That is as uncertain as the absorption near the edge.", "The shift exceeds the gap that it corrects, so the strength of the absorption near the edge is uncertain. Where that absorption is strong, the index is uncertain too, even at long wavelengths. In a magnet one shift for all transitions is crude, and those within an ion's own shell, which colour many such crystals, are missing."]}, "run_times": {"this_property": ["HSE06 single point with band energies (10 atoms, 4×4×4 k-mesh, bands at 5 k-points, spin-polarised): 30 s on 16 vCPUs (AMD EPYC).", "r²SCAN+U single point with independent-particle optics (10 atoms, 392 k-points, 92 bands, k·p interpolation between the k-points, spin-polarised): 1.9 min on 16 vCPUs (AMD EPYC).", "r²SCAN+U single point with independent-particle optics (10 atoms, 392 k-points, 1 k-point for the optics, 28 empty bands, spin-polarised): 66 s on 16 vCPUs (AMD EPYC).", "Together these used 55 vCPU-minutes."]}}